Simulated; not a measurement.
{"formula": "CuIn2PS2", "space_group": "I-4m2", "property": "point defect", "of": {"defect": "Cu vacancy"}, "method": {"name": "HSE06 supercell at one k-point, with the atoms held where r²SCAN left them after a search in PBEsol, and corrected for its size", "program": "VASP 6.6.1, with our DFT code for the band gap and the permittivities, and pydefect 0.10.1 for the correction", "known_error": "This sort of defect wasn't checked systematically, but donors' levels deeper than 0.1 eV were 0.3 eV from measured ones on average, and anion vacancies' 0.5 eV."}, "notes": ["A shallow level's depth isn't the hybrid's own, since the model takes its mass and permittivity from the study in r²SCAN.", "The remaining notes are on the crystal's structure and ground state.", "r²SCAN puts Cu's and Ag's filled d levels too high, so such a compound's gap is typically 0.6 to 1.1 eV too narrow, and can close."], "caution": "Some of these results are doubtful; see the notes after them.", "values": {"host_band_gap_eV": 0.98, "stable_charges": [0, -1], "transition_levels": [{"charges": "0/-1", "above_valence_band_eV": 0.05, "below_conduction_band_eV": 0.93, "kind": "shallow acceptor"}]}, "structure": {"cell": {"a": 4.039, "c": 16.707}, "sites": [["Cu", "2a", 0, 0, 0], ["In", "4e", 0, 0, 0.3409], ["P", "2c", 0, 0.5, 0.25], ["S", "4f", 0, 0.5, 0.5699]], "relaxed_in": "r²SCAN", "starting_structure": "a calculated one, made by putting other elements into a structure from the Materials Project or the Crystallography Open Database and relaxing it with the learned potential PET-OMat"}, "ground_state": {"method": "r²SCAN", "program": "our DFT code", "energy_above_hull_meV_per_atom": 16, "magnetic_order": "none"}, "notes_on_the_results": {"notes": ["Charges from +1 to −1 were calculated, in a supercell of 54 atoms whose images lie 12.0 Å apart. There, at one mean-value k-point, away from Γ, VASP relaxed six defect structures with PBEsol, and then, with r²SCAN, the best at each charge that the defect held. A relaxation stops, often at its first step in the second functional, once it is predicted to gain under 4 meV more in the first or 8 meV in the second, and that gain is counted. One that runs out of steps may have up to 50 meV left. The size correction (after Kumagai and Oba) uses a static permittivity of 11.1 to 11.8 by axis, from our DFT code's perturbation theory with r²SCAN. That functional gives this crystal a direct gap of only 0.22 eV, so the permittivity is a rough one, from a coarse k-mesh that avoids the points of high symmetry.", "VASP then ran HSE06 on two of the defect's structures and on the perfect cell, with the atoms held. Those are the states that were stable in r²SCAN or might become so, and the hybrid hasn't tested any other charge. The valence-band top is the perfect cell's highest level, moved by r²SCAN's step from its k-point to the true top, and the gap of 1.0 eV is HSE06's by our DFT code.", "As the Fermi level rises through the gap, the defect's charge goes from 0 to −1. (0/−1) is shallow: no deeper state of its hole was found, and a hydrogen-like model with a calculated band mass of 0.48 free-electron masses binds it by roughly 0.049 eV. No positive state was found to be stable in the gap.", "Counting from the valence-band top, the study from r²SCAN's energies, in the same gap, has (0/−1) shallow, about 0.049 eV from the valence-band top by a hydrogen-like model.", "At a charge of −1, its 4 nearest S (at first 2.33 Å away) move by under 0.05 Å on average.", "In HSE06 some of the charge is in a band at a charge of 0, so that state is left out.", "These further numbers aren't settled. A state at a charge of 0 isn't counted, since some of the charge is in a band. If it is counted, then by HSE06's own states, at 0 and −1, (0/−1) lies 0.13 eV above the valence-band top. The energy of so spread a hole depends on the cell. At its one k-point, the perfect crystal's highest filled level lies 0.12 eV below the valence-band top, and the hole gains up to 0.11 eV by exchange with itself."]}, "run_times": {"this_property": ["Our DFT code, r²SCAN single point (6 atoms, 64 k-points): 7 s on 4 vCPUs (AMD EPYC).", "Our DFT code, HSE06 single point with band energies, 2 runs (6 atoms, 147 k-points): 39 s (bands at 1 k-point) and 53 s (bands at 3 k-points) on 16 vCPUs (AMD EPYC).", "Our DFT code, HSE06 single point (6 atoms, 147 k-points): 48 s on 16 vCPUs (Intel Xeon).", "Our DFT code, r²SCAN single point with band energies (6 atoms, 147 k-points, bands at 4 k-points): 7 s on 4 vCPUs (AMD EPYC).", "Our DFT code, r²SCAN DFPT permittivity and Born charges with their ground state (6 atoms, 64 k-points): 2.6 min on 4 vCPUs (AMD EPYC).", "Our DFT code, r²SCAN DFPT Γ-point phonons with their ground state (6 atoms, 64 k-points): 11 min on 4 vCPUs (AMD EPYC).", "pydefect, finite-size charge corrections, 6 runs: 2 to 3 s each on 4 vCPUs, summing to 14 s.", "Its runs, timed or not, include those on the perfect crystal, and the semilocal search for the defect's structures."]}}